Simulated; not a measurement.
{"formula": "VPd2Pt", "space_group": "P4/mmm", "property": "magnetic moments under pressure", "method": {"name": "r²SCAN, from cells of slightly less and more volume with the shape and atoms relaxed, at 0 K", "program": "dft", "known_error": "In our tests of r²SCAN on three strongly magnetic metals, the net moment's fall with pressure was within 12% of the measured one in two of them, but three times too small in YFe₂, and in 29 crystals whose d ln m/d ln V was 1 or more, another meta-GGA found no magnetic order in half, and typically differed by a factor of two in the rest."}, "notes": ["The values leave out spin–orbit coupling.", "The remaining notes are on the crystal's structure and ground state.", "r²SCAN can give a metal moments that are too large, or that the real one lacks, and can choose the wrong order."], "caution": "Some of these results are doubtful; see the notes after them.", "structure": {"cell": {"a": 3.867, "c": 3.921}, "sites": [["V", "1a", 0, 0, 0], ["Pd", "2e", 0, 0.5, 0.5], ["Pt", "1c", 0.5, 0.5, 0]], "relaxed_in": "r²SCAN", "starting_structure": "a calculated one from the Alexandria database"}, "values": {"log_moment_slope_with_log_volume": 1.52, "hydrostatic_bulk_modulus_GPa": 197}, "ground_state": {"method": "r²SCAN", "program": "dft", "energy_above_hull_meV_per_atom": 21, "magnetic_order": "antiferromagnetic"}, "notes_on_the_results": {"notes": ["With 2% less and more volume (steps of 0.02 in ln V), and the shape and atoms relaxed, in the same magnetic order, the pressure changes by +4.18 and −3.72 GPa, which is a bulk modulus of 197 GPa. Each 1% of volume changes a by 0.37% and c by 0.26%.", "The integral of the spin density's size, which is 0.56 μB per atom, changes by −3.08% when squeezed and by +2.99% when stretched, so d ln m/d ln V is 1.52.", "Its elastic constants didn't settle whether the structure is mechanically stable, and these results are for it with its symmetry kept."]}, "run_times": {"this_property": ["r²SCAN relaxation in a fixed cell, 7 runs (8 atoms, 9×9×9 k-mesh, spin-polarised, 1 step): 12 to 16 s each on 16 vCPUs, summing to 96 s."]}}